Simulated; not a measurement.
{"formula": "V6PtGe", "space_group": "Pm-3", "property": "orbital make-up of the electronic states", "method": {"name": "r²SCAN, with Löwdin's projections of the states", "program": "our DFT code", "known_error": "In our tests on 61 crystals, our DFT code and VASP agreed within 0.05 eV on a centre and 1 point on a share nine times in ten, but another choice of orbitals often changes a share by 10 to 60% of itself, and typically moves a centre by 0.1 eV, or by 0.3 for an early metal's d and 0.7 for a metal's p."}, "notes": ["Our DFT code projects the states on free atoms' orbitals, made orthogonal by Löwdin's method, and our own script averages over energy, so counts and shares are approximate.", "A shell's centre is the mean energy of the middle 80% of its filled states, over all its element's atoms, and its marks are the means around their 10% and 90% points. Its count includes its share of the bonds, so a formally empty shell has one too.", "Energies are from the Fermi level, and states are counted down to −12 eV, or −17 for V 3d, Ge 4s and Ge 4p. A shell may have gaps between its marks, so its centre is a mean and needn't be a level. Weight in a distant band can pull a mark far out, and the centre too.", "Densities of states are of both spins, and are converged to about 5%, except beside narrow peaks and in dips. Those at the Fermi level are averaged over about 0.1 eV, so beside a steep edge they take in its tail.", "The rest of the states lies in shells that aren't named, such as most elements' outer s, or in no orbital, as between the atoms. Most metals' empty p shells aren't projected on, so their neighbours' counts and shares take in part of that weight.", "These states are calculated without spin–orbit coupling, which would split Pt 5d."], "caution": "The crystal's structure or ground state is in some doubt; see the notes after the results.", "structure": {"cell": {"a": 4.774}, "sites": [["V", "6f", 0.2498, 0, 0.5], ["Pt", "1a", 0, 0, 0], ["Ge", "1b", 0.5, 0.5, 0.5]], "relaxed_in": "r²SCAN", "starting_structure": "a calculated one, made by putting other elements into a structure from the Materials Project or the Crystallography Open Database and relaxing it with the learned potential PET-OMat"}, "values": {"filled_shells": {"V 3d": {"electrons_per_atom": 4.0, "centre_eV": -1.77, "lower_mark_eV": -4.5, "upper_mark_eV": -0.4}, "Pt 5d": {"electrons_per_atom": 8.7, "centre_eV": -4.91, "lower_mark_eV": -5.5, "upper_mark_eV": -3.0}, "Ge 4s": {"electrons_per_atom": 1.4, "centre_eV": -9.86, "lower_mark_eV": -10.4, "upper_mark_eV": -6.2}, "Ge 4p": {"electrons_per_atom": 3.3, "centre_eV": -3.93, "lower_mark_eV": -5.7, "upper_mark_eV": -1.8}}, "states_at_the_fermi_level_per_eV_per_atom": 1.1, "mean_states_per_eV_per_atom_in_ranges_from_the_fermi_level": {"−1.5 to 0 eV": 1.09, "−0.3 to 0 eV": 0.93, "0 to 0.3 eV": 1.44, "0 to 1.5 eV": 0.91}, "shares_at_the_fermi_level_percent": {"V 3d": 84, "Pt 5d": 4, "Ge 4p": 2, "the rest": 9}, "states_at_the_fermi_level_per_eV_per_atom_of_its_element": {"V 3d": 1.24, "Pt 5d": 0.38, "Ge 4s": 0.024, "Ge 4p": 0.21}}, "ground_state": {"method": "r²SCAN", "program": "our DFT code", "energy_above_hull_meV_per_atom": 17, "magnetic_order": "antiferromagnetic", "kind_of_order_is_decided_in_this_method": false}, "notes_on_the_results": {"notes": ["Within 1.5 eV of the Fermi level the density of states, per eV and atom and averaged over about 0.1 eV, is highest (1.83) at −1.25 eV. It stays above half of that from −2.03 to −0.83 eV, which reaches beyond those 1.5 eV. Within 1.5 eV of the Fermi level it is lowest (0.42) at +0.75 eV.", "The remaining notes are on the crystal's structure and ground state.", "The magnetic order is undecided, since the lowest states are too close to rank with confidence. DFT often gives a metal weak moments that the real one lacks, so this one's may not be real.", "In its magnetic order, a distortion strains the crystal by up to 0.3% and shifts atoms by up to 0.01 Å, which is averaged out in the structure that is given."]}, "run_times": {"this_property": ["Our DFT code, r²SCAN single point with density of states (8 atoms, 8×8×8 k-mesh, 14×14×14 k-mesh for the density of states, spin-polarised): 1.7 min on 16 vCPUs (AMD EPYC)."]}}